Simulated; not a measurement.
{"material": "amorphous As₁₉S₇₃Te₈", "family": "infrared chalcogenide glasses", "design": {"base": "S", "second": "Te", "second_percent": 8, "third": "As", "third_percent": 19, "fourth": null, "fourth_percent": 0}, "nominal_atomic_percent": {"As": 19.0, "S": 73.0, "Te": 8.0}, "method": "One cell of this glass, which learned potentials quenched from the melt and DFT then relaxed. One cell's values scatter about the glass's. The melts were cooled under a load, which was chosen to bring six trial glasses near their measured densities. So fast a quench leaves more disorder than a real glass has, and the composition may really crystallise or unmix. VASP then calculated the cells in r²SCAN+rVV10 at one k-point, without spin. A cell counts as relaxed if no force is over 0.15 eV/Å. A learned potential proposes how the ions follow a strain or a field, and directions in which it slides are pinned. That can leave one cell's modulus a fifth too high. The moduli are Voigt's averages, an upper bound. Neighbours are counted within 0.4 Å of the sum of their covalent radii but not across four-membered rings, and their means are over the atoms. The mean bond length averages each kind of bond's median. The formation energy is from the elements' crystals and molecules, whose runs had their own cutoff and k-meshes, with no correction. The electrons' responses are plain r²SCAN's. The spectrum is of independent electrons on a finer mesh, with the empty bands raised by HSE06's shift. Tauc's line is fitted where α is 100,000 to 400,000 per cm. The index is at 1550 nm, from that spectrum alone. The index leaves out the defects' absorption, below the Tauc gap or under 0.25 eV in r²SCAN. A nearly gapless cell's index can be a fifth from the others'.", "check_against_measurements": {"summary": "Against measurements on chalcogenide films and glasses, this method's mean error, and its root-mean-square error in a change, were: density 3% low and 4% (32 cases, and 1 with no value); Young's modulus 14% low and 20% (32 cases); index 7% high and 11% (18 cases); dielectric constant κ 4% high and 24% (8 cases, and 2 with no value); Tauc gap 22% low and 29% (27 cases). Over amorphous materials of all sorts, they were 1% high and 2% for 50 bond lengths, and 1% high and 13% for 53 coordination numbers. Between like materials the Tauc gap did no better than predicting no change. There were too few cases to judge dielectric constant κ. No formation energy or thermal conductivity was compared.", "properties": {"density": {"bar": "met", "least_change_taken_as_resolved": "10%"}, "Young's modulus": {"bar": "missed, with an error in a change of 20%, against a bar of 13% and 44% for predicting no change", "least_change_taken_as_resolved": "22%"}, "refractive index": {"bar": "missed, with an error in a change of 11%, against a bar of 3.5% and 22% for predicting no change", "least_change_taken_as_resolved": "13%"}, "mean bond length": {"bar": "missed, with an error in a change of 2.7% among films, against a bar of 2% and 22% for predicting no change", "least_change_taken_as_resolved": "4%"}, "mean coordination number": {"bar": "missed, with an error in a change of 13% (15% among films), against a bar of 10% and 69% for predicting no change", "least_change_taken_as_resolved": "17%"}}, "failed": {"Tauc gap, between like materials": "an error in a change of 29%, against a bar of 9% and 24% for predicting no change"}}, "atoms_in_the_cell": {"As": 20, "S": 75, "Te": 8}, "density_g_per_cm3": 2.945, "youngs_modulus_gpa": 13.476, "mean_coordination": 2.214, "mean_bond_length_angstrom": 2.236, "formation_energy_ev_per_atom": 0.015, "bulk_modulus_gpa": 10.963, "shear_modulus_gpa": 5.202, "failures": [], "structure_from_the_learned_potential": {"cubic_cell_side_angstrom": 13.912, "positions_angstrom": {"As": [[11.694, 0.061, 2.17], [5.145, 13.27, 1.031], [10.96, 7.477, 0.051], [6.601, 11.152, 7.77], [10.008, 10.352, 1.592], [0.41, 7.839, 11.687], [9.562, 5.407, 5.46], [2.885, 1.949, 0.136], [11.534, 4.486, 9.279], [13.834, 12.408, 11.631], [9.803, 5.227, 12.098], [6.972, 8.956, 11.526], [13.202, 9.922, 1.248], [2.581, 5.39, 0.204], [10.142, 9.464, 11.263], [8.925, 8.638, 7.206], [3.687, 9.421, 11.504], [1.353, 2.503, 3.706], [1.851, 12.958, 4.611], [3.611, 12.906, 11.029]], "S": [[0.925, 6.304, 5.073], [10.538, 11.495, 10.022], [10.619, 5.243, 0.318], [9.619, 8.103, 1.721], [8.549, 3.419, 6.083], [11.659, 2.63, 10.606], [5.839, 8.035, 2.725], [5.319, 1.075, 2.61], [1.524, 9.691, 3.717], [6.827, 13.802, 13.644], [5.801, 9.123, 8.338], [13.638, 4.567, 8.486], [2.022, 6.726, 10.497], [7.266, 1.126, 3.124], [9.78, 6.553, 7.421], [7.09, 7.444, 13.248], [3.433, 1.722, 6.292], [6.244, 4.678, 11.734], [4.867, 10.566, 12.934], [11.113, 1.396, 6.767], [13.771, 9.419, 10.103], [8.795, 13.197, 6.088], [11.831, 10.455, 2.978], [13.019, 7.635, 1.024], [5.289, 12.734, 5.093], [13.639, 13.739, 5.086], [8.334, 10.375, 4.397], [2.454, 6.735, 1.98], [5.974, 5.304, 5.18], [4.294, 6.458, 5.558], [2.147, 0.536, 2.939], [11.864, 9.829, 7.594], [9.512, 8.814, 4.994], [8.459, 10.287, 12.573], [11.496, 10.541, 13.746], [4.811, 6.036, 9.019], [10.003, 2.59, 2.864], [6.253, 11.649, 2.204], [5.886, 2.9, 12.64], [11.637, 4.532, 5.488], [1.113, 1.021, 9.607], [0.789, 2.713, 13.436], [0.319, 1.699, 5.613], [6.714, 8.195, 6.751], [6.474, 5.016, 8.348], [9.858, 2.967, 11.525], [2.901, 0.192, 9.124], [5.447, 1.792, 6.576], [11.73, 5.834, 11.093], [9.891, 13.602, 0.776], [8.692, 8.12, 10.172], [7.919, 13.523, 9.719], [9.34, 12.185, 4.382], [1.321, 11.551, 2.91], [3.056, 10.992, 9.971], [9.476, 12.966, 10.926], [12.238, 8.477, 8.997], [10.501, 13.394, 7.212], [1.726, 9.29, 12.795], [0.491, 4.509, 0.473], [5.453, 6.297, 12.829], [4.649, 11.901, 6.816], [6.863, 6.345, 2.266], [13.619, 13.456, 9.576], [11.791, 2.307, 1.916], [6.402, 12.13, 9.843], [5.853, 4.797, 3.212], [13.332, 13.479, 0.692], [4.904, 11.211, 3.647], [12.61, 0.056, 12.718], [1.874, 13.28, 12.404], [9.575, 2.523, 7.587], [3.123, 3.26, 4.902], [3.993, 2.341, 12.033], [3.54, 3.674, 1.344]], "Te": [[3.989, 8.474, 1.144], [12.66, 6.38, 4.216], [5.922, 2.698, 8.782], [1.291, 4.452, 10.329], [8.45, 1.602, 1.046], [13.839, 9.951, 5.758], [1.292, 7.931, 6.973], [3.229, 5.238, 7.386]]}}, "structure_relaxed_by_dft": {"cubic_cell_side_angstrom": 14.055, "positions_angstrom": {"As": [[11.797, 0.064, 2.149], [5.199, 13.37, 1.111], [10.962, 7.618, 0.066], [6.547, 11.205, 7.846], [10.02, 10.463, 1.677], [0.428, 8.019, 11.708], [9.828, 5.519, 5.539], [2.986, 1.997, 0.118], [11.72, 4.539, 9.41], [14.029, 12.607, 11.783], [9.949, 5.36, 12.18], [6.932, 9.002, 11.705], [13.192, 10.098, 1.147], [2.439, 5.463, 0.188], [10.091, 9.525, 11.389], [9.054, 8.7, 7.315], [3.687, 9.574, 11.679], [1.464, 2.452, 3.705], [1.928, 13.07, 4.659], [3.682, 13.076, 11.169]], "S": [[1.054, 6.512, 5.18], [10.492, 11.506, 10.074], [10.765, 5.366, 0.273], [9.653, 8.214, 1.794], [8.798, 3.544, 6.163], [11.855, 2.736, 10.805], [5.658, 8.104, 2.853], [5.42, 1.065, 2.661], [1.403, 9.755, 3.793], [6.829, 13.914, 13.82], [5.845, 9.124, 8.381], [13.85, 4.622, 8.619], [2.068, 6.921, 10.541], [7.369, 1.135, 3.126], [10.034, 6.65, 7.513], [7.047, 7.491, 13.426], [3.48, 1.791, 6.412], [6.403, 4.632, 11.869], [4.88, 10.677, 13.127], [11.239, 1.33, 6.692], [13.967, 9.611, 10.096], [8.843, 13.273, 6.102], [11.927, 10.552, 2.985], [13.049, 7.799, 0.944], [5.31, 12.871, 5.206], [13.849, 13.857, 5.034], [8.447, 10.398, 4.434], [2.253, 6.796, 1.974], [6.034, 5.307, 5.291], [4.408, 6.512, 5.745], [2.29, 0.483, 2.97], [12.089, 10.062, 7.556], [9.646, 8.89, 5.1], [8.441, 10.383, 12.702], [11.417, 10.684, 13.903], [4.904, 5.98, 9.212], [10.129, 2.587, 2.771], [6.308, 11.745, 2.304], [6.015, 2.888, 12.828], [11.886, 4.587, 5.494], [1.189, 1.064, 9.801], [0.916, 2.781, 13.391], [0.384, 1.655, 5.6], [6.868, 8.215, 6.848], [6.551, 5.022, 8.456], [9.987, 3.113, 11.532], [2.95, 0.221, 9.262], [5.517, 1.765, 6.631], [11.86, 6.002, 11.154], [10.044, 13.729, 0.704], [8.633, 8.174, 10.307], [7.902, 13.552, 9.732], [9.388, 12.242, 4.413], [1.247, 11.609, 3.009], [3.092, 11.145, 10.127], [9.463, 13.011, 10.954], [12.477, 8.691, 8.917], [10.535, 13.539, 7.23], [1.671, 9.472, 12.892], [0.451, 4.41, 0.464], [5.522, 6.266, 12.863], [4.62, 12.024, 6.901], [6.739, 6.449, 2.355], [13.83, 13.646, 9.727], [11.934, 2.315, 1.866], [6.387, 12.164, 9.92], [5.806, 4.878, 3.316], [13.477, 13.595, 0.708], [4.926, 11.371, 3.722], [12.781, 0.085, 12.886], [1.944, 13.48, 12.559], [9.907, 2.632, 7.6], [3.139, 3.283, 4.974], [4.16, 2.28, 12.162], [3.602, 3.772, 1.258]], "Te": [[3.85, 8.517, 1.24], [12.957, 6.349, 4.193], [6.081, 2.668, 8.81], [1.269, 4.647, 10.524], [8.558, 1.544, 1.025], [0.227, 10.149, 6.031], [1.247, 7.875, 7.239], [3.286, 5.308, 7.531]]}}, "run_times": ["melt and quench on a learned NEP in LAMMPS, and an anneal on PET-MAD-S 1.6, 6 runs (97 to 103 atoms): 1,105 to 1,746 s each on 4 vCPUs (AMD EPYC).", "r²SCAN+rVV10 relaxation in VASP, 6 runs (97 to 103 atoms): 566 to 2,208 s each on 16 vCPUs (AMD EPYC, Intel Xeon).", "r²SCAN response to a field in VASP, 4 runs (97 to 103 atoms): 1,356 to 2,264 s each on 16 vCPUs (AMD EPYC, Intel Xeon).", "r²SCAN+rVV10 force constants in VASP, 3 runs (97 to 103 atoms): 512 to 791 s each on 16 vCPUs (AMD EPYC, Intel Xeon).", "r²SCAN+rVV10 elastic constants in VASP, 6 runs (97 to 103 atoms): 1,028 to 1,335 s each on 16 vCPUs (AMD EPYC).", "HSE06 levels in VASP, 4 runs (97 to 103 atoms): 158 to 235 s each on 16 vCPUs (AMD EPYC, Intel Xeon).", "r²SCAN optical spectrum in VASP, 4 runs (97 to 103 atoms): 563 to 695 s each on 16 vCPUs (AMD EPYC).", "r²SCAN+rVV10 force constants in VASP, with no result: 307 s on 16 vCPUs (AMD EPYC)."]}